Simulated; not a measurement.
{"formula": "Ca2Zn3In5", "space_group": "Ibam", "property": "relaxed structure and formation energy", "method": {"name": "r²SCAN", "program": "dft", "known_error": "On alloys and other crystals with few anions or none in our tests, it missed measured formation enthalpies by 0.05 eV per atom and volumes by 1.5% on average. Its competing phases and elements may have used any of our builds. Put on one zero, their energies agreed within 0.13 meV per atom in nine of ten, but about one magnetic run in fifty ended in another state."}, "notes": ["A learned potential took the relaxation's first steps, and DFT finished it. No distortion of lower symmetry was looked for, except any that an order of spins or orbitals brings, so the crystal may be unstable against one.", "The hull is built from a list of measured and predicted phases of these elements, in the same method. Most of those were relaxed by a learned potential and then loosely by DFT, which in a few left the potential's cell as it was.", "The states at the Fermi level are averaged over about 0.1 eV.", "A label such as Zn1 counts that element's sites, in the structure's order.", "The formation energy is relative to fcc Ca, hcp Zn and tetragonal In.", "Our list of phases has no other structure of this formula, so none was compared."], "values": {"formation_energy_eV_per_atom": -0.332, "energy_above_hull_meV_per_atom": 45, "cohesive_energy_eV_per_atom": 2.39, "band_gap_eV": 0.0, "states_at_fermi_level_per_eV_per_atom": 0.28, "unenhanced_sommerfeld_coefficient_mJ_per_K2_per_mol_of_atoms": 0.66, "density_g_per_cm3": 6.02, "volume_Å3_per_atom": 23.47, "magnetic_order": "none", "dimensions_of_bonding": 3, "is_polar": false, "nearest_neighbours_Å": {"Zn–In": 2.58, "Ca–In": 3.29}, "neighbours": {"Ca": "10 In at 3.29 to 3.77 Å and 6 Zn at 3.36 to 3.83 Å", "Zn1": "6 In (4 at 2.74 and 2 at 3.10 Å), 2 Zn at 3.13 Å and 4 Ca at 3.83 Å [distorted cuboctahedron]", "Zn2": "5 In (1 at 2.58 and 4 at 2.77 Å) and 4 Ca (1 at 3.36, 2 at 3.37 and 1 at 3.42 Å)", "In1": "4 Zn at 2.77 Å, 4 In (2 at 3.12 and 2 at 3.13 Å) and 4 Ca at 3.70 Å [distorted cuboctahedron]", "In2": "3 Zn (2 at 2.77 and 1 at 3.10 Å), 5 In (2 at 2.93, 1 at 3.12 and 2 at 3.13 Å) and 4 Ca (2 at 3.64 and 2 at 3.77 Å) [distorted cuboctahedron]", "In3": "3 Zn (1 at 2.58 and 2 at 2.74 Å), 2 In at 2.93 Å and 4 Ca (1 at 3.29, 2 at 3.41 and 1 at 3.42 Å)"}, "lowest_mixture_of_other_formulas": [{"formula": "CaIn2", "space_group": "P6_3/mmc", "share_of_atoms": 0.529, "formation_energy_eV_per_atom": -0.594, "structure_is_from": "the Materials Project"}, {"formula": "Ca4Zn51", "space_group": "R-3", "share_of_atoms": 0.324, "formation_energy_eV_per_atom": -0.196, "structure_is_from": "the Materials Project"}, {"formula": "In", "share_of_atoms": 0.147}], "energy_above_that_mixture_meV_per_atom": 45}, "structure": {"cell": {"a": 12.049, "b": 12.455, "c": 6.257}, "sites": [["Ca", "8j", 0.257, 0.1307, 0], ["Zn", "4a", 0, 0, 0.25], ["Zn", "8j", 0.1389, 0.3749, 0], ["In", "4b", 0.5, 0, 0.25], ["In", "8g", 0, 0.2492, 0.25], ["In", "8j", 0.1472, 0.8893, 0]], "relaxed_in": "r²SCAN", "before_relaxation": {"source": "a guess, made by putting other elements into a known structure and scaling its cell", "space_group": "Ibam", "cell": {"a": 11.566, "b": 12.854, "c": 6.391}, "sites": [["Ca", "8j", 0.2493, 0.1282, 0], ["Zn", "4a", 0, 0, 0.25], ["Zn", "8j", 0.1369, 0.3768, 0], ["In", "4b", 0.5, 0, 0.25], ["In", "8g", 0, 0.2544, 0.25], ["In", "8j", 0.1399, 0.8851, 0]]}}, "notes_on_the_results": {"notes": ["No lower state came from starting with parallel spins.", "Its electrons could fill whole bands, but these overlap the next by at least 1.15 eV."]}, "run_times": {"relaxation_and_ground_state": ["The learned potential PET-MAD, first guess at the structure, which DFT may not use (20 atoms): 12 s on 4 vCPUs (AMD EPYC).", "r²SCAN single point, 2 runs (20 atoms): 28 s (81 k-points, light settings) and 29 s (24 k-points, spin-polarised) on 4 vCPUs (Intel Xeon).", "r²SCAN single point, 3 runs (20 atoms): from 10 s (192 k-points) to 32 s (81 k-points, spin-polarised, light settings) on 16 vCPUs, summing to 62 s.", "r²SCAN relaxation, 2 runs (20 atoms): 13 s (96 k-points, 5 steps) and 25 s (192 k-points, 4 steps) on 16 vCPUs.", "r²SCAN single point with band energies (20 atoms, 144 k-points, bands at 117 k-points): 71 s on 16 vCPUs (Intel Xeon).", "Together these used 50 vCPU-minutes."]}}